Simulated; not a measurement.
{"fragment": "HF", "formula": "HF", "face": "NiSi(010)", "about": "Part of a network of reactions for the thermal atomic layer deposition of NiSi on itself. The slab was cut from the crystal at rev-vdW-DF2's lattice (a = 5.156, b = 3.364, c = 5.600 Å), and is 6.7 Å thick, with its lowest 40% of atoms held and Ni and Si outermost. In rev-vdW-DF2 its surface energy is 16% above that of the lowest face that was tried, (111), at chemical potentials midway between those of the film's equilibria with its two neighbouring solids. In rev-vdW-DF2's tests of this slab with Cl, CO and an adatom, a finer k-mesh than the energies' moved an energy of adsorption by up to 0.01 eV (0.9%), a wider cell (where the site was the same) by 0.05 eV (3.9%), and more held layers by 0.03 eV (2.3%), where the percentages are of those energies' mean size. Large adsorbates in the wide cell also shift the top atoms sideways, by up to 0.5 Å, which those tests don't cover. ", "method": "Plane-wave PAW DFT. rev-vdW-DF2 made the structures and vibrations, from starts that learned potentials proposed, and r²SCAN+rVV10, optB88-vdW and RPBE are single points on those structures. optB88-vdW is close kin to rev-vdW-DF2, so their agreement shows little, and RPBE has no dispersion, so it binds large fragments too weakly. A star marks what is adsorbed. Each fragment is alone in its cell on a clean face, where a film that grows is crowded and rough. Energies are electronic, with no zero-point energy unless they say so. The slab is Ni40Si40, with its lowest 32 atoms held, in a cell of 1.16 nm² by 22.5 Å, with a dipole correction. Its k-mesh is 2×2 shifted for structures and 3×3 shifted for energies, which are extrapolated from a Gaussian smearing of 0.2 eV. Each energy had a search for lower electronic states. rev-vdW-DF2's also tested for a magnet, and the other methods have spin only where it found one. Free molecules and solids were relaxed in rev-vdW-DF2 too, in cells and meshes of their own, and each method has one cutoff for them and the slab. Atoms count as bonded within 1.22 times the sum of their covalent radii plus 0.1 Å, and hollows of different stacking aren't told apart. Wavenumbers are with the slab held still, so by the reduced mass the stretch of a bond to one of its atoms is too low, by up to about half where that atom is much the lighter.", "search": "The learned potential PET-MAD relaxed 32 starts, which were made by docking it at random sites. It then tried 16 changes to the lowest. Another learned potential relaxed 48 more starts. DFT relaxed 5 of the proposed structures.", "known_errors": ["Against 9 binding energies of H, O and small molecules on Ru, Rh and Ir, derived from measurements, the mean absolute error was 0.33 eV (29% of the mean size) in rev-vdW-DF2, 0.49 (43%) in r²SCAN+rVV10, 0.33 (29%) in optB88-vdW and 0.29 (25%) in RPBE. In rev-vdW-DF2, all of them were too strong. RPBE's error is mostly that of NH₃ and two alkanes, which it binds too weakly or not at all. In rev-vdW-DF2, 7 differences between them of over 0.2 eV (0.61 on average) were 25% off, and 100% had the right sign. So rev-vdW-DF2 missed our pass mark (0.2 eV and 25%, with differences under 50% off and 85% right in sign). Trends between faces are barely tested. No measured case had a halogen, a precursor or a large ligand, or was on Mo or a compound.", "A random 75 early fragments were searched again, about three times as hard and from another seed. In rev-vdW-DF2 that found a state over 0.1 eV lower (3% of a mean formation energy) in 6 of them, by at most 0.8 eV. The larger ones among them had had about 50 to 65 starts on PET-MAD, where later ones have 112."], "first_starts_that_became_something_else_on_PET-MAD": {"F* + H*": 6}, "adsorption_energy_eV": {"reaction": "HF(g) → HF*", "rev-vdW-DF2": -0.21, "r²SCAN+rVV10": -0.28, "optB88-vdW": -0.23, "RPBE": 0.0, "range": "0.28 eV, 156% of their mean size (0.07 eV without RPBE)", "signs": "too near zero to tell"}, "desorption": {"about": "Whole, by detailed balance with an ideal gas, assuming that every collision sticks with no barrier, on 15 sites a nm². It may react sooner. The adsorbate's atoms vibrate harmonically on a rigid slab, with imaginary modes and those under 50 cm⁻¹ raised to that, which understates the entropy of what is loosely bound.", "°C": [200, 300, 400], "rev-vdW-DF2_zero_point_change_on_adsorbing_eV": 0.02, "free_energy_of_adsorption_at_10_Pa_eV": {"rev-vdW-DF2": [0.71, 0.9, 1.08], "r²SCAN+rVV10": [0.64, 0.83, 1.01], "optB88-vdW": [0.7, 0.88, 1.06]}, "log10_rate_constant_per_s": {"rev-vdW-DF2": [11.8, 12.1, 12.3], "r²SCAN+rVV10": [11.1, 11.5, 11.8], "optB88-vdW": [11.7, 12.0, 12.1], "range": [0.7, 0.6, 0.5]}, "unbound_at_this_structure_or_too_weakly_bound_for_a_rate_in": ["RPBE"]}, "in_rev-vdW-DF2": {"bonded": "no bond to the slab", "bonds_to_the_slab_Å": "none, and the nearest contact is 2.52 Å", "own_bonds_Å": {"F1–H2": 0.95}, "bader_charge_e": -0.09, "bader_charges_e": {"F1": -0.73, "H2": 0.64}, "work_function_eV": {"clean": 5.01, "with_it": 5.24}, "largest_move_of_a_slab_atom_Å": 0.04, "wavenumbers_cm-1": "46 56 87 268 391 3482", "poses_and_their_eV_above_it_on_the_structures_mesh": [["no bond to the slab", 0.0], ["no bond to the slab", 0.05]], "structure_Å": "F1 0.00 0.00 2.39; H2 0.26 0.77 1.89"}, "run_times": ["a search for a fragment's poses with the learned potential PET-MAD (82 atoms): 179 s on 16 vCPUs (AMD EPYC).", "relaxations with a learned potential, and not DFT (82 atoms): 15 s on one shared H100.", "rev-vdW-DF2 relaxation of a slab, 6 runs (80 to 82 atoms): 40 to 136 s each on 16 vCPUs (AMD EPYC, Intel Xeon).", "rev-vdW-DF2 single point on a slab, with a search for lower electronic states, 3 runs (80 to 82 atoms): 25 to 339 s each on 16 vCPUs (AMD EPYC, Intel Xeon).", "r²SCAN+rVV10 single point on a slab, with a search for lower electronic states, 2 runs (80 to 82 atoms): 243 to 354 s each on 16 vCPUs (Intel Xeon).", "optB88-vdW single point on a slab, with a search for lower electronic states, 2 runs (80 to 82 atoms): 48 to 75 s each on 16 vCPUs (Intel Xeon).", "RPBE single point on a slab, with a search for lower electronic states, 2 runs (80 to 82 atoms): 28 to 66 s each on 16 vCPUs (AMD EPYC, Intel Xeon).", "rev-vdW-DF2 force constants of an adsorbate by finite differences in the DFT code (82 atoms): 151 s on 16 vCPUs (AMD EPYC)."]}